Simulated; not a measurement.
{"formula": "Ti3Ta2Al2", "space_group": "R-3m", "property": "Bader charges", "method": {"name": "r²SCAN, with Bader's analysis of the density", "program": "our DFT code", "known_error": "In our tests on over 100 crystals, our DFT code's and VASP's mean charges of an element differed by 0.01 e in the median, and by about 0.3 e at most, in perchlorates, where our DFT code's match a calculation with all the electrons."}, "notes": ["A Bader charge is not an oxidation state: in a salt it's usually smaller, and in an alloy it also counts how the atoms share the space.", "Our own script averages the atoms' charges, and gives any maximum of the density on a bond between two like atoms of a non-metal or metalloid to those atoms.", "Electrons between the atoms, as in an electride, count as an atom's unless the density has a maximum there.", "The values leave out spin–orbit coupling."], "caution": "The crystal's structure or ground state is in some doubt; see the notes after the results.", "structure": {"cell": {"a": 4.534, "c": 20.043}, "sites": [["Ti", "3a", 0, 0, 0], ["Ti", "6c", 0, 0, 0.4248], ["Ta", "6c", 0, 0, 0.1389], ["Al", "6c", 0, 0, 0.2778]], "relaxed_in": "r²SCAN", "starting_structure": "a calculated one from the Alexandria database"}, "values": {"mean_charges_e": {"Ti": 0.98, "Ta": -0.73, "Al": -0.73}, "mean_basin_volumes_Å3": {"Ti": 12.2, "Ta": 22.0, "Al": 19.2}}, "ground_state": {"method": "r²SCAN", "program": "our DFT code", "energy_above_hull_meV_per_atom": 78, "magnetic_order": "antiferromagnetic"}, "notes_on_the_results": {"notes": ["The remaining notes are on the crystal's structure and ground state.", "DFT often gives a metal weak moments that the real one lacks, so this one's may not be real."]}, "run_times": {"this_property": ["Our DFT code, r²SCAN single point with Bader charges (14 atoms, 432 k-points, spin-polarised): 39 s on 16 vCPUs (AMD EPYC)."]}}